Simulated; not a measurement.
{"formula": "Ba3ScB9O18", "space_group": "P6_3/m", "property": "effective masses", "method": {"name": "r²SCAN without spin–orbit coupling or phonons, as the bare bands' conductivity masses, averaged over each edge's carriers at 300 K", "program": "The DFT code and BoltzTraP2 26.3.1"}, "notes": ["A carrier's mass is the harmonic mean over directions.", "The distance to the next band is the least at one k-point, among the states within 0.1 eV of the edge.", "Values are capped at 50 mₑ. A heavier mass is only rough, and the interpolation's noise can make it far too light.", "The remaining notes are on the crystal's structure and ground state.", "The gap in r²SCAN is typically 20 to 30% too narrow, by our tests."], "caution": "Some of these results are doubtful; see the notes after them.", "values": {"electron_mass_mₑ": 24, "electron_masses_by_direction_mₑ": {"in the ab plane": 17, "along c": "over 50"}, "electron_density_of_states_mass_mₑ": 24, "effective_density_of_conduction_states_at_300_K_per_cm3": 3e+21, "conduction_bottom_at": "Γ", "distance_to_the_next_conduction_band_eV": 0.0, "hole_mass_mₑ": 5.7, "hole_masses_by_direction_mₑ": {"in the ab plane": 3.9, "along c": "over 50"}, "hole_density_of_states_mass_mₑ": 10, "effective_density_of_valence_states_at_300_K_per_cm3": 8.3e+20, "valence_top_at": "K", "distance_to_the_next_valence_band_eV": 0.0}, "structure": {"cell": {"a": 7.165, "c": 16.418}, "sites": [["Ba", "2a", 0, 0, 0.25], ["Ba", "4f", "1/3", "2/3", 0.1268], ["Sc", "2b", 0, 0, 0], ["B", "6h", 0.4947, 0.115, 0.25], ["B", "12i", 0.1691, 0.4447, 0.5787], ["O", "6h", 0.0844, 0.4163, 0.25], ["O", "6h", 0.4564, 0.2894, 0.25], ["O", "12i", 0.012, 0.2413, 0.5781], ["O", "12i", 0.1199, 0.6116, 0.5785]], "relaxed_in": "r²SCAN", "starting_structure": "a calculated one from the Materials Project"}, "ground_state": {"method": "r²SCAN", "program": "dft", "energy_above_hull_meV_per_atom": 1, "magnetic_order": "none"}, "notes_on_the_results": {"notes": ["Electrons, whose edge lies at Γ: 17.3 mₑ in the ab plane and 110 along c, with a harmonic mean of 24.0. Their density-of-states mass, with all bands and valleys, is 24.3 mₑ. Two bands meet at the edge.", "Holes, whose edge lies at K: 3.87 mₑ in the ab plane and 97 along c, with a harmonic mean of 5.68. Their density-of-states mass, with all bands and valleys, is 10.3 mₑ. Two bands meet at the edge.", "HSE06 puts the valence top at H, so the holes' masses may differ from these."], "on_the_method": {"known_error": "We have no test on bands as narrow as its electrons' and holes', whose masses depend strongly on the functional, and whose real carriers often hop as small polarons."}}, "run_times": {"this_property": ["r²SCAN single point with band energies, 5 runs (62 atoms, 32 k-points): from 13 s (bands at 1 k-point) to 2.5 min (bands at 320 k-points) on 16 vCPUs (AMD EPYC), summing to 7.0 min.", "BoltzTraP2, band interpolation and Boltzmann transport (62 atoms, 17 bands, 71 irreducible k-points): 3 s on 4 vCPUs (Intel Xeon).", "Together these used 1.9 vCPU-hours."]}}